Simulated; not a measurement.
{"title": "First ligand exchange, on amorphous InGaZnO₄ with 6.9 OH per nm²: Sn(NMe₂)₄ binds at O–H and loses NMe₂ as HNMe₂", "sort": "first ligand exchange", "process": "Steps of this sort occur in a precursor's half-cycle of atomic layer deposition. These molecules and this surface are one of many combinations that were calculated for comparison, and need not be a working process.", "equation": "O–H* + Sn(NMe₂)₄ → O–Sn(NMe₂)₃* + HNMe₂", "notation": "A star marks what is bound to the surface. NMe₂ is dimethylamido.", "surface": "amorphous InGaZnO₄ with 6.9 OH per nm²", "molecules": ["Sn(NMe₂)₄, tetrakis(dimethylamido)tin (TDMASn)", "HNMe₂, dimethylamine"], "series": [{"series": "on several surfaces: Sn(NMe₂)₄ binds at X–H and loses NMe₂ as HNMe₂", "what_changes": "the surface", "here": "amorphous InGaZnO₄ with 6.9 OH per nm²"}, {"series": "on amorphous InGaZnO₄ with 6.9 OH per nm²: M(NMe₂)₄ binds at O–H and loses NMe₂ as HNMe₂", "what_changes": "the central atom M", "here": "Sn"}, {"series": "on amorphous InGaZnO₄ with 6.9 OH per nm²: SnL₄ binds at O–H and loses L as HL", "what_changes": "the ligand L", "here": "NMe₂"}, {"series": "on amorphous InGaZnO₄ with 6.9 OH per nm²: a precursor of Sn binds at O–H and loses NMe₂ as HNMe₂", "what_changes": "the rest of the precursor", "here": "Sn(NMe₂)₄"}, {"series": "on amorphous InGaZnO₄ with 6.9 OH per nm²: Sn(NMe₂)₄ loses one NMe₂ after another, the first as it arrives from the gas", "what_changes": "the number of ligands already lost", "here": 0}], "method": {"slab": "The slab was cut from a glass that the learned potential PET-MAD-S 1.6 quenched from the melt, and that r²SCAN+rVV10 relaxed to zero stress. Its lower part is held, and carries three split water molecules. That potential placed the water, and annealed the slab, and r²SCAN+rVV10 then chose among several forms. This is one patch of 1.2 nm² of one glass, whose sites differ from each other and from other patches'. For this record DFT relaxed all but the 49 held atoms of the slab's 105 (Ga₁₂In₁₂Zn₁₂H₁₄O₅₅), in a periodic cell of 10.83 by 10.76 Å at 88° (1.16 nm²) that is 30 Å high. Any DFT that went into making the slab beforehand, as for its lattice constants, was done in our DFT code, another plane-wave PAW code.", "dft": "Plane-wave PAW DFT in VASP 6.6.1, with a cutoff of 500 eV, the Γ point alone, Gaussian smearing of 0.01 eV and a dipole correction. Each gas is one molecule in a box, at the same cutoff. The PAW datasets are VASP's C_GW_new, Ga_d, H_GW, In_d, N_GW_new, O_GW_new, Sn_d and Zn_GW, whose projectors are applied in real space on slabs. Structures were converged on r²SCAN+rVV10's own forces, to 0.03 eV/Å unless a doubt says otherwise, by our optimiser, in which a learned potential only chooses the next point. Each energy is then a single point from a fresh start, with its total moment held at a whole number. Where a closed shell on a slab had orbitals that polarise easily, or a narrow gap, a start with opposed moments was tried too, and a triplet if that won, if the gap was narrow or, in r²SCAN+rVV10, if one atom had filled and empty levels close together. A molecule with a small gap was tried at other total moments. Other methods began from r²SCAN+rVV10's moments, and on a slab kept an open shell's total. The lowest state is given, and that search can miss a lower one. The values in HSE06-D3(BJ), rev-vdW-DF2 and RPBE are such single points on r²SCAN+rVV10's structures, and not those methods' own minima or saddles. RPBE has no dispersion term, so can put a state that dispersion binds, as it does a large adsorbed molecule, far too high. Short launches in RPBE start each run, seed its spins, and print the charges of r²SCAN+rVV10's orbitals, which they then hold still. Their energies and forces, of which VASP can warn, aren't used.", "search": "Paths were searched with the potential PET-MAD (PET-MAD-S 1.6, learned from r²SCAN without spin), with D3(BJ) added. From 32 choices of reacting atoms it relaxed 376 poses with the bonds half made, tried to climb from 54 of them to saddles, and drove the bonds from 30 other starts, and found 43 paths, repeats included. The choices were of these sorts: at an OH bonded to one Ga, with that group's own hydrogen; at an OH bonded to two Zn, with that group's own hydrogen; at an OH bonded to one Ga and one In, with that group's own hydrogen; at an OH bonded to one Ga, with the proton of a neighbour, an OH bonded to one Ga; at an OH bonded to two Zn, with the proton of a neighbour, an OH bonded to one In and one Zn; at an OH bonded to one Ga, with the proton of a neighbour, an OH bonded to two Zn; at an OH bonded to one Ga and one In, with the proton of a neighbour, an OH bonded to one Ga and one In; at an OH bonded to one Ga and one In, with that group's own hydrogen, from a start that also touches an OH bonded to two Zn; and 3 more. A second learned potential made 192 further searches for saddles and relaxed 200 poses of the adsorbed gas. 4 of the lowest paths were then tried in DFT. The record gives one that runs downhill from the gas if there is one, and otherwise the lowest, preferring those without side reactions. A lower path, or another reaction altogether, may exist. Any barrier between the gas and the path's start wasn't searched for in DFT.", "zero_point_terms": "They are harmonic, from the vibrations of 20 atoms at and around the reacting bonds, with all the others held. Each is for r²SCAN+rVV10's own states, and needn't suit a method whose value is between others. None is given for a value whose free molecule isn't wholly among those atoms. DFT's are from central differences of 0.03 Å, which soften the turning of an X–H, so that a free H₂'s or HF's reads up to about 200i cm⁻¹. "}, "known_errors": ["This sort of step missed our check against measurements. Against 4 measured apparent activation energies, of silanes with silica's OH and of water with Al–CH₃, with zero-point terms added, r²SCAN+rVV10 was off by 0.27 eV on average (31% of their mean size), and too low in 2. On the same structures the error was 0.26 eV (30%) in HSE06-D3(BJ), 0.28 eV (33%) in rev-vdW-DF2, 0.48 eV (56%) in RPBE. Of 5 differences over 0.3 eV between those cases, r²SCAN+rVV10 had the right sign in 3, and was off by 0.45 eV (55%) on average. One reference was measured in supercritical CO₂, and one is our slope through two measured rates. No barrier of a metal precursor, or on a nitride, was checked. As a rough test of energies, one molecule's ligand exchanges in r²SCAN+rVV10 released this share of a whole cycle's measured heat, which includes the film's condensation: 72% for Al₂O₃. These checks, and any counts of repeated searches, are from calculations in our DFT code, another code. On our DFT code's structures for 81 cases, VASP's barriers and energies differed from that code's by a mean 0.016 eV in r²SCAN+rVV10 (1.4% of their mean size), by 0.009 eV or less in HSE06-D3(BJ) and RPBE (under 1%), and by 0.031 eV in rev-vdW-DF2 (3%). In the 38 quickest of 64 cases that were repeated whole, r²SCAN+rVV10's values differed by a median 0.013 eV (1%). But three of those searches ended with another path or site, and had values up to fourfold, or 1.5 eV, apart.", "In 97 random steps of this kind, searched with one potential, a second search with twice the tries found a path more than 0.1 eV lower, or one with no barrier, in 16, where barriers averaged 0.9 eV. Three slower ones hadn't ended, and neither search can find a mechanism that wasn't among its routes.", "In our DFT code, a finer k-mesh moved barriers and reaction energies by under 0.01 eV on average (under 1%), and by 0.17 eV at most.", "Energies are electronic ones, extrapolated to no smearing, with no zero-point, thermal or entropy terms and no spin–orbit coupling. They hold for this slab and coverage, and the slab's size wasn't varied for this case."], "doubts": ["Some of these results are doubtful; see the notes after them."], "reacting_bonds": {"site_and_mechanism": "at an OH bonded to one Ga and one In, with that group's own hydrogen, from a start that also touches an O atom bonded to two Ga and one Zn", "bonds_to_form": ["H96–N108", "Sn106–O82"], "bonds_to_break": ["O82–H96"], "pairs_that_the_search_drew_together": ["Sn106–O69"], "bonds_free_to_break_or_stay": ["Sn106–N108"]}, "outcome": "No barrier was found along this path. DFT followed it downhill to the reacted state. It starts 0.08 eV below the reactants apart, with the gas's nearest atom 2.4 Å from one of the surface's. The gas can also stay whole, as the adsorbed complex, and the barrier from that is unknown. The path's largest rise is from the path's end to the products apart.", "values": [{"quantity": "barrier from the path's start to its end", "definition": "No saddle was found, in r²SCAN+rVV10. The other methods didn't test that.", "eV": {"r²SCAN+rVV10": 0.0}}, {"quantity": "largest rise", "definition": "Each method's own largest rise from one state to a later one, between the reactants and the products, among the states that it calculated, but for the adsorbed complex. In r²SCAN+rVV10 it's from the path's end to the products apart.", "eV": {"r²SCAN+rVV10": 0.74, "HSE06-D3(BJ)": 0.59, "rev-vdW-DF2": 0.64, "RPBE": 0.0}, "agreement": "The slab's 3 methods with dispersion span 0.15 eV, or 20% of r²SCAN+rVV10's value.", "zero_point_term_to_add_eV": {"r²SCAN+rVV10": -0.08}}, {"quantity": "adsorption energy", "definition": "The energy of the adsorbed complex less that of the reactants apart. It's negative where the gas binds, before it reacts. Places near the reacting sites were searched, and DFT also began from the lowest pose of a separate search over the whole face.", "eV": {"r²SCAN+rVV10": -2.59, "HSE06-D3(BJ)": -2.23, "rev-vdW-DF2": -2.09, "RPBE": 0.97}, "agreement": "The slab's 3 methods with dispersion agree on the sign, and span 0.50 eV, or 19% of r²SCAN+rVV10's value. RPBE, without dispersion, has the opposite sign to r²SCAN+rVV10."}, {"quantity": "reaction energy", "definition": "The energy of the products apart less that of the reactants apart. It's negative where the step releases energy. The surface after was relaxed from this path's end, and may not be in its lowest form.", "eV": {"r²SCAN+rVV10": -2.3, "HSE06-D3(BJ)": -2.16, "rev-vdW-DF2": -2.0, "RPBE": -0.71}, "agreement": "The slab's 3 methods with dispersion agree on the sign, and span 0.30 eV, or 13% of r²SCAN+rVV10's value. RPBE, without dispersion, has the same sign as r²SCAN+rVV10."}, {"quantity": "reaction energy before anything leaves", "definition": "The energy of the path's end less that of the reactants apart.", "eV": {"r²SCAN+rVV10": -3.04, "HSE06-D3(BJ)": -2.75, "rev-vdW-DF2": -2.64, "RPBE": -0.28}, "agreement": "The slab's 3 methods with dispersion agree on the sign, and span 0.40 eV, or 13% of r²SCAN+rVV10's value. RPBE, without dispersion, has the same sign as r²SCAN+rVV10."}, {"quantity": "desorption energy of what leaves", "definition": "The energy of the products apart less that of the path's end. It includes the surface's relaxation afterwards, and no barrier to it was searched for.", "eV": {"r²SCAN+rVV10": 0.74, "HSE06-D3(BJ)": 0.59, "rev-vdW-DF2": 0.64, "RPBE": -0.42}, "agreement": "The slab's 3 methods with dispersion agree on the sign, and span 0.15 eV, or 20% of r²SCAN+rVV10's value. RPBE, without dispersion, has the opposite sign to r²SCAN+rVV10.", "zero_point_term_to_add_eV": {"r²SCAN+rVV10": -0.08}}], "notes": ["A separate search over sites and conformers found no product of this equation alone that lies more than 0.05 eV below this path's.", "The first search's path had its top at -1.94 eV from the reactants apart in r²SCAN+rVV10, and a saddle at which none of the step's bonds was clearly changing. So the search was repeated from another seed. This record gives the second path. The first's last energy is -2.27 eV.", "HSE06-D3(BJ)'s exact exchange is on VASP's coarser grid (PRECFOCK = Fast). "], "states": {"about": "All of these are r²SCAN+rVV10's, unless a key names another method. An atom's number is its place in the cell, and a bonded neighbour is any atom within about 1.3 times the sum of the covalent radii, which at a saddle can be a mere contact. Energies count from the surface before the step, with any arriving gas far away. Stiff vibrations are the harmonic ones above 1300 cm⁻¹, of the atoms around the reacting bonds alone. A slab's gap and edges are those of the whole thin slab at its k-points, surface states and underside included, so they aren't the material's own. Where a molecule has no bound empty level, its LUMO is a state of its box. The dipole is the whole cell's, and is positive where its positive end is on top. Bader's charges are from VASP's smooth valence density, in basins that critic2 found, and in tests lay up to 0.23 e from those of our DFT code (about 6% of Si's, and 10% of H's). ", "in_order": [{"state": "the surface before the step", "is": "a minimum", "lengths_Å": {"O82–H96": 0.96}, "stiff_vibrations_per_cm": [3811], "bonded_neighbours_Å": {"O69": "Zn73 1.88, Ga81 1.91, Ga84 1.94", "O82": "H96 0.96, Ga84 1.95, In63 2.11", "H96": "O82 0.96"}, "bader_charges_e": {"O69": -1.25, "O82": -1.3, "H96": 0.66}, "gap_eV": {"r²SCAN+rVV10": 1.87, "HSE06-D3(BJ)": 3.0}, "band_edges_from_the_vacuum_eV": {"r²SCAN+rVV10": {"highest_filled": -5.87, "lowest_empty": -4.0}, "HSE06-D3(BJ)": {"highest_filled": -6.69, "lowest_empty": -3.68}}, "dipole_e_Å": -0.35}, {"state": "the arriving gas", "is": "a molecule of SnC₈H₂₄N₄", "lengths_Å": {"Sn106–N108": 2.04}, "bonded_neighbours_Å": {"Sn106": "N108 2.04, N135 2.04, N117 2.04, N126 2.04", "N108": "C109 1.45, C107 1.45, Sn106 2.04"}, "bader_charges_e": {"Sn106": 2.08, "N108": -1.27}, "homo_lumo_gap_eV": {"r²SCAN+rVV10": 3.87, "HSE06-D3(BJ)": 4.81}}, {"state": "the adsorbed complex", "is": "a minimum off the path, the lowest that was found with the gas whole, which may lie at another site", "energy_eV": -2.59, "lengths_Å": {"Sn106–N108": 2.14, "N117–Ga81": 2.05, "Sn106–O66": 2.16}, "bonded_neighbours_Å": {"O66": "H102 0.97, Ga81 1.98, Sn106 2.16", "Ga81": "O67 1.85, O79 1.89, O69 1.96, O66 1.98, N117 2.05", "Sn106": "N135 2.09, N126 2.10, N108 2.14, N117 2.16, O66 2.16", "N108": "C109 1.48, C107 1.48, Sn106 2.14, Ga70 2.29", "N117": "C118 1.47, C116 1.48, Ga81 2.05, Sn106 2.16"}, "bader_charges_e": {"O66": -1.32, "Ga81": 1.89, "Sn106": 2.17, "N108": -1.21, "N117": -1.27, "sum over the atoms from the gas": 0.2}, "gap_eV": {"r²SCAN+rVV10": 1.5, "HSE06-D3(BJ)": 2.47}, "dipole_e_Å": 0.19, "other_bonds_since_the_reactants": "O66–Sn106, Ga70–N108 and Ga81–N117 formed"}, {"state": "the path's start", "is": "no minimum, but the point from which DFT's free relaxation began, as the potential's search placed it", "energy_eV": -0.08, "lengths_Å": {"H96–N108": 2.93, "Sn106–O82": 4.76, "O82–H96": 0.96, "Sn106–O69": 4.33, "Sn106–N108": 2.05}}, {"state": "the path's end", "is": "a minimum", "energy_eV": -3.04, "lengths_Å": {"H96–N108": 1.02, "Sn106–O82": 2.16, "O82–H96": 2.28, "Sn106–O69": 2.06, "Sn106–N108": 2.42}, "bonded_neighbours_Å": {"O69": "Zn73 1.88, Ga84 1.93, Sn106 2.06", "O82": "Ga84 1.94, In63 2.09, Sn106 2.16", "H96": "N108 1.02", "Sn106": "O69 2.06, O82 2.16, N117 2.09, N135 2.10, N126 2.31, N108 2.42", "N108": "H96 1.02, C107 1.47, C109 1.47, Sn106 2.42"}, "bader_charges_e": {"O69": -1.28, "O82": -1.29, "H96": 0.44, "Sn106": 2.29, "N108": -1.19}, "gap_eV": {"r²SCAN+rVV10": 0.99, "HSE06-D3(BJ)": 1.96}, "dipole_e_Å": -0.08, "other_bonds_since_the_reactants": "Ga81–N126 formed, and O69–Ga81 parted"}, {"state": "the surface after the step", "is": "a minimum", "lengths_Å": {"Sn106–O82": 2.06, "Sn106–O69": 2.08}, "bonded_neighbours_Å": {"O69": "Zn73 1.88, Ga84 1.94, Sn106 2.08", "O82": "Ga84 1.94, Sn106 2.06, In63 2.08", "Sn106": "N135 2.04, N117 2.05, N126 2.27, O82 2.06, O69 2.08"}, "bader_charges_e": {"O69": -1.28, "O82": -1.28, "Sn106": 2.27}, "gap_eV": {"r²SCAN+rVV10": 0.89, "HSE06-D3(BJ)": 1.85}, "band_edges_from_the_vacuum_eV": {"r²SCAN+rVV10": {"highest_filled": -4.74, "lowest_empty": -3.85}, "HSE06-D3(BJ)": {"highest_filled": -5.4, "lowest_empty": -3.54}}, "dipole_e_Å": -0.26, "other_bonds_since_the_reactants": "Ga81–N126 formed, and O69–Ga81 parted"}, {"state": "the leaving gas", "is": "a molecule of C₂H₇N", "lengths_Å": {"H96–N108": 1.01}, "bonded_neighbours_Å": {"H96": "N108 1.01", "N108": "H96 1.01, C109 1.45, C107 1.45"}, "bader_charges_e": {"H96": 0.39, "N108": -1.14}, "homo_lumo_gap_eV": {"r²SCAN+rVV10": 5.13, "HSE06-D3(BJ)": 5.61}}]}, "structures": {"about": "Positions in Å of the reacting groups and the atoms that hold them, with the vacuum along +z. The slab is periodic in its plane, so two bonded atoms may be printed a cell apart. The minima and saddles are r²SCAN+rVV10's.", "the path's start": "In63 12.36 2.55 16.12; O69 10.31 6.67 17.03; Zn73 10.28 8.41 16.28; Ga81 8.47 6.37 16.62; O82 11.84 4.27 17.23; Ga84 11.04 5.35 15.81; H96 11.49 4.35 18.13; Sn106 10.31 6.15 21.33; C107 13.01 5.11 21.90; N108 12.16 5.44 20.76; C109 12.95 6.18 19.79; H110 13.55 5.99 22.29; H111 13.77 4.38 21.60; H112 12.43 4.69 22.73; H113 12.36 6.46 18.91; H114 13.79 5.54 19.48; H115 13.41 7.09 20.23; C116 8.97 5.26 23.97; N117 9.99 4.97 22.98; C118 10.17 3.54 22.81; H119 8.85 6.34 24.11; H120 9.25 4.83 24.94; H121 7.98 4.84 23.70; H122 9.22 3.01 22.63; H123 10.83 3.32 21.97; H124 10.62 3.10 23.72; C125 7.60 6.58 20.62; N126 8.72 5.83 20.05; C127 8.36 4.41 19.98; H128 7.36 6.29 21.66; H129 7.82 7.65 20.60; H130 6.70 6.39 20.04; H131 8.18 3.95 20.97; H132 9.15 3.84 19.48; H133 7.44 4.31 19.41; C134 11.45 8.93 21.28; N135 10.25 8.18 21.61; C136 9.60 8.71 22.80; H137 11.82 8.64 20.29; H138 12.28 8.82 22.00; H139 11.21 10.00 21.24; H140 8.64 8.22 22.96; H141 9.40 9.78 22.65; H142 10.19 8.61 23.72", "the path's end": "In63 12.19 2.65 16.15; O69 10.76 6.76 16.95; Zn73 10.11 8.47 16.50; Ga81 7.99 6.16 16.53; O82 11.42 4.30 17.17; Ga84 11.00 5.38 15.62; H96 13.14 4.61 18.64; Sn106 10.76 5.68 18.70; C107 13.72 5.64 20.28; N108 13.17 5.58 18.92; C109 14.02 6.30 17.96; H110 13.78 6.68 20.61; H111 14.73 5.21 20.32; H112 13.06 5.09 20.95; H113 13.56 6.28 16.97; H114 15.04 5.88 17.90; H115 14.12 7.34 18.26; C116 10.00 4.19 21.34; N117 10.84 4.19 20.16; C118 11.25 2.85 19.84; H119 9.67 5.20 21.60; H120 10.56 3.80 22.20; H121 9.10 3.56 21.24; H122 10.41 2.20 19.51; H123 12.00 2.82 19.05; H124 11.69 2.37 20.73; C125 7.66 6.18 19.31; N126 8.50 5.47 18.31; C127 8.15 4.03 18.33; H128 7.79 5.74 20.30; H129 7.96 7.23 19.34; H130 6.60 6.11 19.04; H131 8.24 3.63 19.34; H132 8.85 3.47 17.69; H133 7.12 3.87 17.98; C134 11.73 8.43 19.41; N135 10.64 7.52 19.71; C136 10.29 7.64 21.11; H137 12.05 8.35 18.37; H138 12.62 8.29 20.05; H139 11.40 9.47 19.56; H140 9.35 7.13 21.33; H141 10.14 8.70 21.36; H142 11.06 7.26 21.81"}, "notes_on_the_results": {"doubts": ["In the adsorbed complex the molecule comes within 2.3 Å of its periodic image, so the values are those of a crowded layer."]}, "run_times": ["search for the step's paths with the learned potential PET-MAD and D3(BJ), 2 runs (142 atoms): 7,923 to 10,022 s each on 16 vCPUs (AMD EPYC, Intel Xeon).", "first guesses at the step's saddles with the learned potential PET-MAD and D3(BJ), 2 runs (142 atoms): 570 to 869 s each on 16 vCPUs (AMD EPYC, Intel Xeon).", "searches for saddles and their ends with a learned potential, and not DFT, 6 runs (142 atoms): 35 to 366 s each on one shared H100.", "turning groups about their bonds, with no energies, 2 runs: 3 s each on 4 vCPUs (AMD EPYC).", "relaxations with a learned potential, and not DFT, 3 runs (132 to 142 atoms): 40 to 69 s each on one shared H100.", "checks of the proposed structures with the learned potential PET-MAD and D3(BJ), 3 runs (142 atoms): 59 to 424 s each on 8 vCPUs (AMD EPYC, Intel Xeon).", "r²SCAN+rVV10 relaxation in VASP, with the learned potential PET-MAD choosing the steps, 16 runs (105 to 142 atoms): 792 to 4,439 s each on 32 vCPUs (AMD EPYC, Intel Xeon).", "r²SCAN+rVV10 single point in VASP, after a rough start in RPBE, 21 runs (105 to 142 atoms): 679 to 1,278 s each on 32 vCPUs (AMD EPYC, Intel Xeon).", "r²SCAN+rVV10 relaxation of a molecule in VASP, with the learned potential PET-MAD choosing the steps, 7 runs (10 to 37 atoms): 95 to 3,261 s each on 8 vCPUs (AMD EPYC).", "r²SCAN+rVV10 single point of a molecule in VASP, after a rough start in RPBE, 5 runs (10 to 37 atoms): 127 to 3,541 s each on 8 vCPUs (AMD EPYC, Intel Xeon).", "r²SCAN+rVV10 search for saddles and their ends in VASP, with the learned potential PET-MAD choosing the steps, 2 runs (142 atoms): 25,742 to 47,013 s each on 32 vCPUs (AMD EPYC).", "search for the lowest product with the learned potential PET-MAD and D3(BJ) (142 atoms): 801 s on 16 vCPUs (AMD EPYC).", "relaxations with the learned potential PET-MAD and D3(BJ) (132 atoms): 325 s on 16 vCPUs (AMD EPYC).", "rev-vdW-DF2 single point of a molecule in VASP, after a rough start in RPBE, 3 runs (10 to 37 atoms): 59 to 3,101 s each on 8 vCPUs (AMD EPYC).", "RPBE single point of a molecule in VASP, after a rough start in RPBE, 3 runs (10 to 37 atoms): 33 to 1,656 s each on 8 vCPUs (AMD EPYC).", "HSE06-D3(BJ) single point of a molecule in VASP, after a rough start in RPBE, 3 runs (10 to 37 atoms): 42 to 210 s each on 8 vCPUs (AMD EPYC).", "rev-vdW-DF2 single point in VASP, after a rough start in RPBE, 7 runs (105 to 142 atoms): 610 to 9,783 s each on 16 vCPUs (AMD EPYC, Intel Xeon).", "RPBE single point in VASP, after a rough start in RPBE, 7 runs (105 to 142 atoms): 359 to 4,329 s each on 16 vCPUs (AMD EPYC, Intel Xeon).", "HSE06-D3(BJ) single point in VASP, after a rough start in RPBE, 7 runs (105 to 142 atoms): 1,238 to 4,713 s each on 32 vCPUs (AMD EPYC, Intel Xeon).", "r²SCAN+rVV10 force constants by finite differences in VASP, 9 runs (105 to 142 atoms): 5,288 to 33,528 s each on 32 vCPUs (AMD EPYC, Intel Xeon).", "r²SCAN+rVV10 force constants by finite differences in VASP, 4 runs (10 to 37 atoms): 1,768 to 10,683 s each on 8 vCPUs (AMD EPYC)."]}